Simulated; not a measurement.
{"formula": "LiAgHgBr4", "space_group": "Imma", "property": "relaxed structure and formation energy", "method": {"name": "r²SCAN+rVV10", "program": "dft"}, "notes": ["A learned potential took the relaxation's first steps, and DFT finished it. No distortion of lower symmetry was looked for, except any that an order of spins or orbitals brings, so the crystal may be unstable against one.", "The values with spin–orbit coupling rest on a further run, with no atom moved. All the others leave it out.", "The hull is built from a list of measured and predicted phases of these elements, in the same method. Most of those were relaxed by a learned potential and then loosely by DFT, which in a few left the potential's cell as it was.", "In our tests the cohesive energies of 22 transition metals missed by 0.4 eV per atom on average, and a compound carries its elements' errors in proportion.", "A label such as Br1 counts that element's sites, in the structure's order.", "The formation energy is relative to bcc Li, fcc Ag, solid Hg and solid Br₂.", "Our list of phases has no other structure of this formula, so none was compared.", "r²SCAN+rVV10 puts Cu's and Ag's filled d levels too high, so such a compound's gap is typically 1 to 2 eV too narrow, and can close."], "values": {"formation_energy_eV_per_atom": -0.823, "energy_above_hull_meV_per_atom": 29, "cohesive_energy_eV_per_atom": 2.46, "band_gap_eV": 1.11, "gap_is_direct": false, "least_direct_gap_eV": 1.12, "density_g_per_cm3": 5.55, "volume_Å3_per_atom": 27.15, "magnetic_order": "none", "formation_energy_with_spin_orbit_eV_per_atom": -0.82, "band_gap_with_spin_orbit_eV": 1.09, "least_direct_gap_with_spin_orbit_eV": 1.09, "dimensions_of_bonding": 3, "is_polar": false, "nearest_neighbours_Å": {"Hg–Br": 2.65, "Li–Br": 2.72, "Ag–Br": 2.82}, "neighbours": {"Li": "6 Br (2 at 2.72 and 4 at 2.76 Å) [LiBr₆ octahedron, angles 84 to 96°]", "Ag": "6 Br (4 at 2.82 and 2 at 2.84 Å) [AgBr₆ octahedron, angles 84 to 96°]", "Hg": "4 Br at 2.65 Å [HgBr₄ tetrahedron]", "Br1": "1 Hg at 2.65 Å, 1 Li at 2.72 Å and 2 Ag at 2.82 Å", "Br2": "1 Hg at 2.65 Å, 2 Li at 2.76 Å and 1 Ag at 2.84 Å"}, "lowest_mixture_of_other_formulas": [{"formula": "HgBr2", "space_group": "Cmc2_1", "share_of_atoms": 0.429, "formation_energy_eV_per_atom": -0.542, "structure_is_from": "the Materials Project"}, {"formula": "AgBr", "space_group": "Fm-3m", "share_of_atoms": 0.286, "formation_energy_eV_per_atom": -0.436, "structure_is_from": "the Materials Project"}, {"formula": "LiBr", "space_group": "Fm-3m", "share_of_atoms": 0.286, "formation_energy_eV_per_atom": -1.736, "structure_is_from": "the Materials Project"}], "energy_above_that_mixture_meV_per_atom": 29}, "structure": {"cell": {"a": 8.048, "b": 8.205, "c": 11.514}, "sites": [["Li", "4a", 0, 0, 0], ["Ag", "4c", 0.25, 0.25, 0.25], ["Hg", "4e", 0, 0.25, 0.6276], ["Br", "8h", 0, 0.0106, 0.2364], ["Br", "8i", 0.23, 0.25, 0.0037]], "relaxed_in": "r²SCAN+rVV10", "before_relaxation": {"source": "a calculated one from the Alexandria database", "space_group": "Imma", "cell": {"a": 8.19, "b": 8.329, "c": 11.747}, "sites": [["Li", "4a", 0, 0, 0], ["Ag", "4c", 0.25, 0.25, 0.25], ["Hg", "4e", 0, 0.25, 0.6276], ["Br", "8h", 0, 0.0128, 0.2365], ["Br", "8i", 0.229, 0.25, 0.0025]]}}, "notes_on_the_results": {"notes": ["Through its 6 Br, Li shares edges with 2 Li and 4 Ag, and corners with 6 Hg. Through its 6 Br, Ag shares edges with 4 Li and 2 Ag, and corners with 6 Hg. Through its 4 Br, Hg shares corners with 6 Li and 6 Ag.", "No lower state came from starting with parallel or opposed spins.", "The band gap is indirect, from the zone-boundary point k = (0, 0, 1) to Γ. The least direct gap lies at Γ. Here k is in the reciprocal axes of the conventional cell."], "on_the_method": {"known_error": "On compounds with a large volume per atom in our tests, it missed measured formation enthalpies by 0.06 eV per atom and volumes by 1.7% on average. Its competing phases and elements may have used any of our builds. Put on one zero, their energies agreed within 0.13 meV per atom in nine of ten, but about one magnetic run in fifty ended in another state."}}, "run_times": {"relaxation_and_ground_state": ["The learned potential PET-MAD, first guess at the structure, which DFT may not use (14 atoms): 15 s on 4 vCPUs (AMD EPYC).", "r²SCAN+rVV10 single point, 4 runs (14 atoms): from 11 s (16 k-points) to 23 s (3×3×3 k-mesh, spin-polarised) on 4 vCPUs (Intel Xeon), summing to 67 s.", "r²SCAN+rVV10 single point (14 atoms, 5×5×5 k-mesh): 5 s on 16 vCPUs (AMD EPYC).", "r²SCAN+rVV10 relaxation (14 atoms, 3×3×3 k-mesh, 5 steps): 5 s on 16 vCPUs (AMD EPYC).", "r²SCAN+rVV10 single point with band energies (14 atoms, 3×3×3 k-mesh, bands at 55 k-points): 12 s on 16 vCPUs (Intel Xeon).", "r²SCAN+rVV10 single point with band energies (14 atoms, 3×3×3 k-mesh, bands at 16 k-points): 20 s on 4 vCPUs (Intel Xeon).", "r²SCAN+rVV10+SOC single point with band energies (14 atoms, 16 k-points, bands at 10 k-points): 13 s on 16 vCPUs (Intel Xeon).", "Together these used 16 vCPU-minutes."]}}